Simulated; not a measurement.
{"formula": "LaTe", "space_group": "Fm-3m", "property": "formation and cohesive energy", "units": {"formation energy": "eV per atom", "cohesive energy": "eV per atom"}, "notes": ["The measured volume is a single paper's, mostly at room temperature, and other papers' can differ from it by 1 or 2%.", "These energies are for 0 K, without zero-point motion, and without spin–orbit coupling unless their method names it.", "The starting structure is a measured one from the Crystallography Open Database, with 2 atoms in the primitive cell.", "A method without structure_from relaxed the crystal itself. Its time sums all of its runs on this crystal, with any search of magnetic orders. A method with structure_from starts from that ground state, whose runs its time leaves out, and so does one with relaxed_again_from, which then relaxes the crystal by its own method. Runs on elements and free atoms, which many crystals share, are mostly left out too. Machines differ, so like runs' times can differ severalfold. K-points are counted before symmetry."], "calculated": {"the local density approximation": [{"method": "LDA", "program": "our DFT code", "notes": ["Its PAW files were made for PBE, and in tests two programs' LDA formation energies typically differed by 0.01 eV per atom, and by 0.02 in oxides."], "values": {"formation energy": -1.616}, "volume_above_measured_percent": -4.2, "vCPU_hours": 0.037, "longest_run": "Our DFT code, LDA relaxation (2 atoms, 15×15×15 k-mesh, 3 steps): 8 s on 4 vCPUs (Intel Xeon)"}], "GGAs": [{"method": "AM05", "program": "VASP 6.6.1", "values": {"formation energy": -1.583}, "volume_above_measured_percent": -1.8}, {"method": "BLYP", "program": "our DFT code", "values": {"formation energy": -1.598}, "volume_above_measured_percent": 9.1, "vCPU_hours": 0.066, "longest_run": "Our DFT code, BLYP relaxation (2 atoms, 11×11×11 k-mesh, 5 steps): 7 s on 4 vCPUs (Intel Xeon)"}, {"method": "PBE", "program": "our DFT code", "values": {"formation energy": -1.589}, "volume_above_measured_percent": 2.4, "vCPU_hours": 0.07, "longest_run": "Our DFT code, PBE relaxation (2 atoms, 11×11×11 k-mesh, spin-polarised, 4 steps): 10 s on 4 vCPUs (Intel Xeon)"}, {"method": "PBEsol", "program": "our DFT code", "values": {"formation energy": -1.602}, "volume_above_measured_percent": -2.1, "vCPU_hours": 0.049, "longest_run": "Our DFT code, PBEsol relaxation (2 atoms, 11×11×11 k-mesh, spin-polarised, 4 steps): 9 s on 4 vCPUs (Intel Xeon)"}, {"method": "revPBE", "program": "our DFT code", "values": {"formation energy": -1.578}, "volume_above_measured_percent": 4.4, "vCPU_hours": 0.069, "longest_run": "Our DFT code, revPBE relaxation (2 atoms, 11×11×11 k-mesh, spin-polarised, 4 steps): 9 s on 4 vCPUs (Intel Xeon)"}, {"method": "RPBE", "program": "our DFT code", "values": {"formation energy": -1.559}, "volume_above_measured_percent": 5.2, "vCPU_hours": 0.074, "longest_run": "Our DFT code, RPBE relaxation (2 atoms, 11×11×11 k-mesh, spin-polarised, 4 steps): 9 s on 4 vCPUs (Intel Xeon)"}], "GGAs with dispersion forces": [{"method": "BEEF-vdW", "program": "VASP 6.6.1", "values": {"formation energy": -1.566}, "volume_above_measured_percent": 4.1}, {"method": "optB86b-vdW", "program": "VASP 6.6.1", "values": {"formation energy": -1.61}, "volume_above_measured_percent": 0.1}, {"method": "optB88-vdW", "program": "VASP 6.6.1", "values": {"formation energy": -1.629}, "volume_above_measured_percent": 2.2}, {"method": "PBE+D3", "program": "our DFT code", "values": {"formation energy": -1.603}, "volume_above_measured_percent": -1.5, "vCPU_hours": 0.07, "longest_run": "Our DFT code, PBE+D3 relaxation (2 atoms, 11×11×11 k-mesh, spin-polarised, 4 steps): 8 s on 4 vCPUs (Intel Xeon)"}, {"method": "rev-vdW-DF2", "program": "VASP 6.6.1", "values": {"formation energy": -1.608}, "volume_above_measured_percent": 0.4}, {"method": "revPBE+D3", "program": "our DFT code", "values": {"formation energy": -1.6}, "volume_above_measured_percent": -2.9, "vCPU_hours": 0.064, "longest_run": "Our DFT code, revPBE+D3 relaxation (2 atoms, 11×11×11 k-mesh, spin-polarised, 4 steps): 8 s on 4 vCPUs (Intel Xeon)"}, {"method": "rVV10", "program": "VASP 6.6.1", "values": {"formation energy": -1.543}, "volume_above_measured_percent": 5.1}, {"method": "vdW-DF-cx", "program": "VASP 6.6.1", "values": {"formation energy": -1.607}, "volume_above_measured_percent": -1.4}, {"method": "vdW-DF2", "program": "VASP 6.6.1", "values": {"formation energy": -1.561}, "volume_above_measured_percent": 12.1}, {"method": "vdW-DF3-opt2", "program": "VASP 6.6.1", "values": {"formation energy": -1.607}, "volume_above_measured_percent": -0.1}], "meta-GGAs": [{"method": "LAK", "program": "VASP 6.6.1", "values": {"formation energy": -1.635}, "volume_above_measured_percent": 7.9, "notes_on_the_results": {"notes": ["Its formation energy is from double hcp La (space group P6_3/mmc, antiferromagnetic in LAK, unlike the real metal) and trigonal Te (space group P3_121)."]}}, {"method": "MS2", "program": "VASP 6.6.1", "values": {"formation energy": -1.675}, "volume_above_measured_percent": -0.5}, {"method": "revTPSS", "program": "VASP 6.6.1", "notes": ["In our tests this functional took one or more elements, which it isn't run on, to energies that seem too low by over 0.1 eV per atom. A compound could do the same."], "values": {"formation energy": -1.672}, "volume_above_measured_percent": 0.4}, {"method": "r²SCAN", "program": "our DFT code", "values": {"formation energy": -1.836, "cohesive energy": 4.94}, "volume_above_measured_percent": 2.7, "vCPU_hours": 0.084, "longest_run": "Our DFT code, r²SCAN relaxation (2 atoms, 15×15×15 k-mesh, 4 steps): 9 s on 4 vCPUs (Intel Xeon)"}, {"method": "r²SCAN", "program": "VASP 6.6.1", "values": {"formation energy": -1.837, "cohesive energy": 4.94}, "volume_above_measured_percent": 2.7}, {"method": "r²SCAN+D3", "program": "our DFT code", "values": {"formation energy": -1.848}, "volume_above_measured_percent": 1.0, "vCPU_hours": 0.084, "longest_run": "Our DFT code, r²SCAN+D3 relaxation (2 atoms, 15×15×15 k-mesh, 3 steps): 10 s on 4 vCPUs (Intel Xeon)"}, {"method": "r²SCAN+D4", "program": "our DFT code", "values": {"formation energy": -1.847}, "volume_above_measured_percent": 1.7, "vCPU_hours": 0.086, "longest_run": "Our DFT code, r²SCAN+D4 relaxation (2 atoms, 11×11×11 k-mesh, spin-polarised, 4 steps): 10 s on 4 vCPUs (Intel Xeon)"}, {"method": "r²SCAN+rVV10", "program": "our DFT code", "values": {"formation energy": -1.842, "cohesive energy": 5.21}, "volume_above_measured_percent": 1.2, "vCPU_hours": 0.093, "longest_run": "Our DFT code, r²SCAN+rVV10 relaxation (2 atoms, 11×11×11 k-mesh, spin-polarised, 4 steps): 11 s on 4 vCPUs (Intel Xeon)"}, {"method": "SCAN", "program": "VASP 6.6.1", "values": {"formation energy": -1.747}, "volume_above_measured_percent": 2.1}, {"method": "r²SCAN+rVV10, corrected for spin–orbit coupling", "program": "our DFT code", "structure_from": "r²SCAN+rVV10", "spin_orbit_shift_from": {"formation energy": "r²SCAN+rVV10+SOC in our DFT code"}, "values": {"formation energy": -1.836}, "vCPU_hours": 0.022, "longest_run": "Our DFT code, r²SCAN+rVV10+SOC single point with density of states (2 atoms, 13×13×13 k-mesh): 5 s on 16 vCPUs (Intel Xeon)"}, {"method": "r²SCAN, corrected for spin–orbit coupling", "program": "our DFT code", "structure_from": "r²SCAN", "spin_orbit_shift_from": {"formation energy": "r²SCAN+SOC in our DFT code"}, "values": {"formation energy": -1.829}, "vCPU_hours": 0.01, "longest_run": "Our DFT code, r²SCAN+SOC single point with density of states (2 atoms, 2,000 k-points): 9 s on 4 vCPUs (Intel Xeon)"}], "hybrid functionals": [{"method": "B3LYP", "program": "our DFT code", "values": {"formation energy": -1.764}, "volume_above_measured_percent": 6.4, "vCPU_hours": 0.48, "longest_run": "Our DFT code, B3LYP relaxation (2 atoms, 9×9×9 k-mesh, 4 steps): 74 s on 16 vCPUs (AMD EPYC)"}, {"method": "HSE06", "program": "our DFT code", "values": {"formation energy": -1.811}, "volume_above_measured_percent": 0.9, "vCPU_hours": 0.51, "longest_run": "Our DFT code, HSE06 relaxation (2 atoms, 9×9×9 k-mesh, 4 steps): 78 s on 16 vCPUs (AMD EPYC)"}, {"method": "HSE06+D3", "program": "our DFT code", "values": {"formation energy": -1.856}, "volume_above_measured_percent": -4.4, "vCPU_hours": 0.55, "longest_run": "Our DFT code, HSE06+D3 relaxation (2 atoms, 9×9×9 k-mesh, 5 steps): 88 s on 16 vCPUs (AMD EPYC)"}, {"method": "HSEsol", "program": "our DFT code", "values": {"formation energy": -1.83}, "volume_above_measured_percent": -1.8, "vCPU_hours": 0.53, "longest_run": "Our DFT code, HSEsol relaxation (2 atoms, 9×9×9 k-mesh, 5 steps): 84 s on 16 vCPUs (AMD EPYC)"}, {"method": "PBE0", "program": "our DFT code", "values": {"formation energy": -1.821}, "volume_above_measured_percent": 0.9, "vCPU_hours": 0.55, "longest_run": "Our DFT code, PBE0 relaxation (2 atoms, 9×9×9 k-mesh, 4 steps): 89 s on 16 vCPUs (AMD EPYC)"}, {"method": "r²SCAN0", "program": "our DFT code", "values": {"formation energy": -1.965}, "volume_above_measured_percent": 1.6, "vCPU_hours": 0.64, "longest_run": "Our DFT code, r²SCAN0 relaxation (2 atoms, 9×9×9 k-mesh, 4 steps): 1.8 min on 16 vCPUs (Intel Xeon)"}, {"method": "r²SCANh", "program": "our DFT code", "values": {"formation energy": -1.889}, "volume_above_measured_percent": 2.2, "vCPU_hours": 0.49, "longest_run": "Our DFT code, r²SCANh relaxation (2 atoms, 9×9×9 k-mesh, 4 steps): 75 s on 16 vCPUs (AMD EPYC)"}, {"method": "HSE06, corrected for spin–orbit coupling", "program": "our DFT code", "structure_from": "HSE06", "spin_orbit_shift_from": {"formation energy": "r²SCAN+SOC in our DFT code"}, "values": {"formation energy": -1.804}, "vCPU_hours": 0.0089, "longest_run": "Our DFT code, r²SCAN+SOC single point with density of states (2 atoms, 13×13×13 k-mesh): 8 s on 4 vCPUs (Intel Xeon)"}]}, "without_a_value": [{"methods": ["OFR2 in VASP"], "why": "Our set-up doesn't run it."}]}